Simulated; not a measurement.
{"formula": "CuGa3P2Se2", "space_group": "P-4m2", "property": "Seebeck coefficient against doping and temperature", "of": {"carriers": "electrons"}, "method": {"name": "Boltzmann equation at a constant relaxation time, on HSE06's bands with spin–orbit coupling, as our own script fitted them to its levels and r²SCAN's", "program": "The DFT code and BoltzTraP2 26.3.1", "known_error": "In our tests on 16 doped crystals with gaps under 1 eV in r²SCAN, it missed 66 measured coefficients by 20 μV/K in the median, and nine in ten by under 70. Our checks add no k-points between the lines that a note describes, so a value can occasionally be off by several times what they show, above all where many bands cross near an edge, as in a supercell."}, "notes": ["Each mass is that of one parabolic band with as many electrons and the same conductivity or Seebeck coefficient.", "The values without an axis are for grains of all orientations side by side.", "While one sign of carrier conducts, the coefficient depends on how the relaxation time changes with energy, and not on its length. The second set of values has scattering in proportion to the density of states, which in doped crystals missed measurements by more, nearly always falling short, and sometimes had the wrong sign.", "Doping only moves the Fermi level in the static crystal's bands, which is crude at 10²¹ per cm³. Phonon drag and polarons are left out, and whether the crystal can be so doped or so heated isn't calculated.", "The remaining notes are on the crystal's structure and ground state.", "r²SCAN puts Cu's and Ag's filled d levels too high, so such a compound's gap is typically 0.6 to 1.1 eV too narrow, and can close."], "caution": "Some of these results are doubtful; see the notes after them.", "structure": {"cell": {"a": 3.884, "c": 11.143}, "sites": [["Cu", "1a", 0, 0, 0], ["Ga", "1d", 0, 0, 0.5], ["Ga", "2f", 0.5, 0.5, 0.2578], ["P", "2g", 0, 0.5, 0.3783], ["Se", "2g", 0, 0.5, 0.8745]], "relaxed_in": "r²SCAN", "starting_structure": "a calculated one, made by putting other elements into a structure from the Materials Project or the Crystallography Open Database and relaxing it with the learned potential PET-OMat"}, "values": {"net_doping_per_cm3": [1e+18, 1e+19, 1e+20, 1e+21], "seebeck_coefficient_microvolt_per_K": {"300 K": [-279, -150, -63, null], "600 K": [-440, -261, -128, null], "900 K": [-541, -350, -193, -108]}, "seebeck_coefficient_with_scattering_by_density_of_states_microvolt_per_K": {"300 K": [-185, -31, -21, null], "600 K": [-301, -124, -37, null], "900 K": [-388, -199, -64, -11]}, "seebeck_coefficient_by_axis_microvolt_per_K": {"a": {"300 K": [-281, -151, -66, null], "600 K": [-444, -265, -135, null], "900 K": [-550, -359, -203, -112]}, "c": {"300 K": [-276, -148, -55, null], "600 K": [-428, -249, -108, null], "900 K": [-516, -325, -164, -91]}}, "conductivity_over_relaxation_time_1e18_per_ohm_m_s": {"300 K": [0.19, 1.6, 12, null], "600 K": [0.14, 1.4, 11, null], "900 K": [0.12, 1.1, 9.9, 70]}, "conductivity_over_relaxation_time_by_axis_1e18_per_ohm_m_s": {"a": {"300 K": [0.2, 1.7, 13, null], "600 K": [0.15, 1.5, 12, null], "900 K": [0.13, 1.3, 11, 87]}, "c": {"300 K": [0.17, 1.4, 9.8, null], "600 K": [0.12, 1.2, 8.5, null], "900 K": [0.093, 0.9, 7.2, 37]}}, "undoped_seebeck_coefficient_microvolt_per_K": {"900 K": -560}, "undoped_seebeck_coefficient_with_scattering_by_density_of_states_microvolt_per_K": {"900 K": -831}, "undoped_seebeck_coefficient_by_axis_microvolt_per_K": {"a": {"900 K": -513}, "c": {"900 K": -708}}, "undoped_conductivity_over_relaxation_time_1e18_per_ohm_m_s": {"900 K": 0.00048}, "undoped_conductivity_over_relaxation_time_by_axis_1e18_per_ohm_m_s": {"a": {"900 K": 0.00055}, "c": {"900 K": 0.00035}}, "undoped_carriers_of_each_sign_per_cm3": {"900 K": 3200000000000000.0}, "fermi_level_above_the_conduction_band_bottom_eV": {"300 K": [0.0, 0.08, 0.23, null], "600 K": [-0.1, 0.03, 0.21, null], "900 K": [-0.24, -0.05, 0.16, 0.48]}, "conductivity_mass_in_electron_masses": {"300 K": [0.15, 0.18, 0.24, null], "600 K": [0.2, 0.21, 0.26, null], "900 K": [0.24, 0.25, 0.28, 0.4]}, "seebeck_mass_in_electron_masses": {"300 K": [0.19, 0.28, 0.46, null], "600 K": [0.33, 0.37, 0.53, null], "900 K": [0.48, 0.5, 0.65, 1.3]}, "highest_power_factor_over_relaxation_time_1e10_W_per_m_K2_s": {"300 K": 13, "600 K": 44, "900 K": 82}, "doping_at_that_power_factor_per_cm3": {"300 K": 9e+20, "600 K": 1e+21, "900 K": 1e+21}, "seebeck_coefficient_at_that_power_factor_microvolt_per_K": {"300 K": -45, "600 K": -79, "900 K": -108}, "with_a_coefficient_of_at_least_100_microvolt_per_K": {"highest_power_factor_over_relaxation_time_1e10_W_per_m_K2_s": {"300 K": 4.9, "600 K": 23}, "doping_at_that_power_factor_per_cm3": {"300 K": 4e+19, "600 K": 2e+20}, "seebeck_coefficient_at_that_power_factor_microvolt_per_K": {"300 K": -100, "600 K": -101}}, "gap_of_these_bands_eV": 1.53}, "ground_state": {"method": "r²SCAN", "program": "dft", "energy_above_hull_meV_per_atom": 8, "magnetic_order": "none"}, "notes_on_the_results": {"notes": ["The bands are r²SCAN's, corrected by a fit to HSE06's own levels at 53 k-points. Near the edges the fit misses a point that is left out of it by about 6 meV, on average.", "The bands have a gap of 1.53 eV, against a gap of 0.83 eV in r²SCAN with spin–orbit coupling.", "Within 0.3 eV of their bottom, the conduction bands have minima at Γ (one valley) and at X (2 valleys, 0.09 eV higher). Valleys with a barrier of under 15 meV between them count as one. Where two bands cross, the interpolation can make the crossing look like a valley.", "The sums count the calculated bands' states within 1.2 eV of the band edges, with BoltzTraP2's limit on the Fermi function's argument (fd._FD_XMAX) set to 60. For the second set, our script finds the mean squared velocity at each energy in bins of 0.005 meV, on up to eight randomly shifted k-meshes.", "BoltzTraP2 interpolated the bands from 895 k-points that symmetry leaves distinct, and misses further points near the edges by about 1 meV. The crystal's lattice planes lie up to 11.1 Å apart, so each k-point near a band edge was put on a line of 16 across the zone, at right angles to those planes. As a check, the sums were repeated with lines of half as many, and with a Fourier series that is smoother from one line to the next, each time with other random shifts. That changes the given tables of Seebeck coefficients and conductivities by 2% or less, with a coefficient's size taken as at least 86 μV/K and at most 500.", "The undoped values hang on the gap, and the coefficient above all on the assumption that electrons and holes have the same relaxation time. At 900 K they hold only for a perfect crystal, since a real one's defects can outnumber so few carriers. At 300 and 600 K so few carriers cross the gap that they aren't given.", "A null Seebeck coefficient at one doping is where the Fermi level would lie over 0.5 eV beyond the gap, which wasn't calculated.", "The highest power factor is sought among the dopings of 10¹⁷ to 10²¹ per cm³ that give the coefficient the carriers' own sign, and leave the Fermi level within 0.5 eV of the gap. At 300, 600 and 900 K it is still rising at one of those limits. At 300 and 600 K its coefficient is under 100 μV/K in size, so the carriers' own conduction of heat would leave a poor thermoelectric."]}, "run_times": {"this_property": ["r²SCAN+SOC single point with band energies, 10 runs (8 atoms, 128 k-points): from 16 s (bands at 20 k-points) to 81 s (bands at 128 k-points) on 16 vCPUs, summing to 7.7 min.", "r²SCAN+SOC single point with band energies, 3 runs (8 atoms, 128 k-points): from 33 s (bands at 6 k-points) to 39 s (bands at 5 k-points) on 4 vCPUs (AMD EPYC), summing to 1.9 min.", "Gaussian-process model of a hybrid's correction to the bands, 3 runs: 1 to 2 s each on 4 vCPUs (AMD EPYC), summing to 5 s.", "HSE06+SOC single point with band energies, 2 runs (8 atoms, 18 k-points, light settings): 2.9 min (bands at 20 k-points) and 3.1 min (bands at 27 k-points) on 16 vCPUs (AMD EPYC).", "BoltzTraP2, band interpolation and Boltzmann transport, 3 runs (8 atoms, 12 bands): from 36 s to 47 s (both of those: 895 irreducible k-points) on 4 vCPUs (AMD EPYC), summing to 2.1 min.", "BoltzTraP2, band interpolation and search for valleys (8 atoms, 12 bands, 262 irreducible k-points): 16 s on 4 vCPUs (AMD EPYC).", "Together these used 3.9 vCPU-hours."]}}